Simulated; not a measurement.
{"formula": "Ti3Fe2Al3", "space_group": "P-62m", "property": "magnetic ground state among collinear orders", "method": {"name": "r²SCAN", "program": "dft", "known_error": "On metals of V to Ni other than oxides and halides in our tests, it told rightly whether a magnet has a net moment or is an antiferromagnet in 82 of 96, made strong magnets' net moments 14% too large on average, and gave moments to 13 of 22 that have no magnetic order. Its competing phases and elements may have used any of our builds. Put on one zero, their energies agreed within 0.13 meV per atom in nine of ten, but about one magnetic run in fifty ended in another state."}, "notes": ["The moments are spins alone, and a site's is that within a sphere whose radius is about 0.4 of its atom's shortest bond.", "Moments that are too large can reverse the polarisation's sign, as they do in iron.", "r²SCAN puts the magnetic metals Cr, Fe and Co too low in energy beside many of their compounds, so one that has been made can seem unstable, most of all where that element is among its competing phases.", "In our tests r²SCAN made most magnetic metals' net moments too large, a few by over half. A weak moment can be several times too large, and even a large one may not be real."], "caution": "Some of these results are doubtful; see the notes after them.", "values": {"magnetic_order": "ferrimagnetic", "kind_of_order_is_decided_in_this_method": false, "net_moment_μB_per_formula_unit": 1.7, "magnetisation_T": 0.17, "site_moments_μB": {"Ti": -0.52, "Fe": 1.88, "Al": 0.03}, "spin_polarisation_at_fermi_level_percent": -13, "list_of_orders": [{"order": "parallel spins on Fe with Ti opposed", "energy_meV_per_magnetic_atom": 0}, {"order": "spins opposed in none of the Fe–Fe pairs at 3.05 Å and 1/3 at 3.89 Å", "energy_meV_per_magnetic_atom": 4.6}, {"order": "spins opposed in all of the Fe–Fe pairs at 3.05 Å and all at 3.89 Å", "energy_meV_per_magnetic_atom": 25}, {"order": "spins opposed in none of the Fe–Fe pairs at 3.05 Å and 2/3 at 3.89 Å", "energy_meV_per_magnetic_atom": 46}]}, "structure": {"cell": {"a": 6.747, "c": 3.046}, "sites": [["Ti", "3f", 0.4219, 0, 0], ["Fe", "2d", "1/3", "2/3", 0.5], ["Al", "3g", 0.7661, 0, 0.5]], "relaxed_in": "r²SCAN", "starting_structure": "a calculated one from the Alexandria database"}, "ground_state": {"method": "r²SCAN", "program": "dft", "energy_above_hull_meV_per_atom": 94}, "notes_on_the_results": {"notes": ["By their coarse meshes of k-points, the list's energies can be several meV off.", "The polarisation is averaged over about 0.1 eV, and is negative since it favours the minority spin.", "The magnetic order is undecided, since the lowest states are too close to rank with confidence. One of them has opposed spins and no net moment, and the values are for another.", "This is the lowest state found from 17 collinear starts. The list's distances and energies, per Fe, are from rougher runs with fewer k-points, on the structure relaxed from parallel spins. With the two compared states relaxed and with the full k-points, the best other state whose large spins aren't parallel lies 1.9 meV per Fe higher. The list leaves out further states, from +61 up."]}}